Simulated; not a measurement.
{"formula": "PrPS4", "space_group": "I4_1/acd", "property": "orbital make-up of the electronic states", "method": {"name": "r²SCAN, with Löwdin's projections of the states", "program": "our DFT code", "known_error": "In our tests on 61 crystals, our DFT code and VASP agreed within 0.05 eV on a centre and 1 point on a share nine times in ten, but another choice of orbitals often changes a share by 10 to 60% of itself, and typically moves a centre by 0.1 eV, or by 0.3 for an early metal's d and 0.7 for a metal's p."}, "notes": ["Our DFT code projects the states on free atoms' orbitals, made orthogonal by Löwdin's method, and our own script averages over energy, so counts and shares are approximate.", "A shell's centre is the mean energy of the middle 80% of its filled states, over all its element's atoms, and its marks are the means around their 10% and 90% points. Its count includes its share of the bonds, so a formally empty shell has one too.", "Energies are from the valence-band top, and states are counted down to −17 eV. A shell may have gaps between its marks, so its centre is a mean and needn't be a level. Weight in a distant band can pull a mark far out, and the centre too.", "The shares of the highest filled and the lowest empty state are means over any states that are degenerate with them. Those within 0.3 eV can differ, since a flatter band nearby can outweigh that state.", "The rest of the states lies in shells that aren't named, such as most elements' outer s, or in no orbital, as between the atoms. Most metals' empty p shells aren't projected on, so their neighbours' counts and shares take in part of that weight.", "The d shell of Pr is wide enough to take in part of the neighbours' states, so its weight in the filled states can be too high.", "The remaining notes are on the crystal's structure and ground state.", "Pr is calculated as trivalent, with its 4f electrons held in the core, so their moment and levels are left out. Its PAW file is pslibrary's, regenerated with an added f projector that was set by agreement with VASP.", "The gap in r²SCAN is usually too narrow, but the 4f levels that are left out, above all Pr's and Tb's, can really lie inside a wide gap, and make the real one narrower still."], "caution": "The crystal's structure or ground state is in some doubt; see the notes after the results.", "structure": {"origin_choice": 2, "cell": {"a": 11.015, "c": 19.542}, "sites": [["Pr", "8a", 0, 0.25, 0.375], ["Pr", "8b", 0, 0.25, 0.125], ["P", "16e", 0.0374, 0, 0.25], ["S", "32g", 0.0671, 0.0017, 0.8362], ["S", "32g", 0.0936, 0.1131, 0.0017]], "relaxed_in": "r²SCAN", "starting_structure": "a measured one from the Crystallography Open Database"}, "values": {"filled_shells": {"Pr 5d": {"electrons_per_atom": 1.7, "centre_eV": null, "lower_mark_eV": null, "upper_mark_eV": -0.7}, "P 3p": {"electrons_per_atom": 2.8, "centre_eV": null, "lower_mark_eV": null, "upper_mark_eV": -4.0}, "S 3p": {"electrons_per_atom": 4.6, "centre_eV": -2.07, "lower_mark_eV": -5.4, "upper_mark_eV": -0.4}}, "shares_within_0.3_eV_of_the_valence_band_top_percent": {"S 3p": 94, "Pr 5d": 4, "the rest": 2}, "shares_within_0.3_eV_of_the_conduction_band_bottom_percent": {"Pr 5d": 51, "S 3p": 22, "P 3p": 2, "the rest": 25}, "shares_of_the_highest_filled_state_percent": {"S 3p": 97, "Pr 5d": 1, "the rest": 1}, "shares_of_the_lowest_empty_state_percent": {"Pr 5d": 52, "S 3p": 21, "P 3p": 1, "the rest": 26}}, "ground_state": {"method": "r²SCAN", "program": "our DFT code", "energy_above_hull_meV_per_atom": 0, "magnetic_order_without_4f_moments": "none"}, "notes_on_the_results": {"notes": ["Part of Pr 5d lies far down, among the s bands, which pull its lower mark down to −10.5 eV, and can pull its centre too, which comes out at −2.85 eV, so neither is given as a value.", "Part of P 3p lies far down, among the s bands, which pull its lower mark down to −12.6 eV, and can pull its centre too, which comes out at −7.40 eV, so neither is given as a value.", "The remaining notes are on the crystal's structure and ground state.", "Learned potentials relaxed some other structures of this formula and put them higher, and DFT didn't calculate them, so one may still be lower."]}, "run_times": {"this_property": ["Our DFT code, r²SCAN single point with density of states (48 atoms, 3×3×3 k-mesh, 6×6×6 k-mesh for the density of states): 2.0 min on 16 vCPUs (AMD EPYC)."]}}